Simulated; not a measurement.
{"formula": "C18H10Br2N2O4", "space_group": "P2_1/c", "property": "Bader charges", "method": {"name": "r²SCAN+rVV10, with Bader's analysis of the density", "program": "our DFT code", "known_error": "In our tests on over 100 crystals, our DFT code's and VASP's mean charges of an element differed by 0.01 e in the median, and by about 0.3 e at most, in perchlorates, where our DFT code's match a calculation with all the electrons."}, "notes": ["Sites are numbered by element in the order of the structure's list, and are given only where an element's atoms differ by 0.05 e or more.", "A Bader charge is not an oxidation state: in a salt it's usually smaller, and in an alloy it also counts how the atoms share the space.", "Our own script averages the atoms' charges, and gives any maximum of the density on a bond between two like atoms of a non-metal or metalloid to those atoms."], "caution": "The crystal's structure or ground state is in some doubt; see the notes after the results.", "structure": {"cell": {"a": 12.081, "b": 4.88, "c": 14.307, "beta": 107.22}, "sites": [["C", "4e", 0.0004, 0.0661, 0.1638], ["C", "4e", 0.0414, 0.1997, 0.4537], ["C", "4e", 0.0794, 0.0857, 0.904], ["C", "4e", 0.0808, 0.6443, 0.0689], ["C", "4e", 0.121, 0.4884, 0.6864], ["C", "4e", 0.1608, 0.6948, 0.6404], ["C", "4e", 0.3821, 0.5922, 0.9577], ["C", "4e", 0.4152, 0.1178, 0.54], ["C", "4e", 0.4731, 0.7049, 0.9239], ["H", "4e", 0.0291, 0.731, 0.299], ["H", "4e", 0.1711, 0.041, 0.9216], ["H", "4e", 0.1818, 0.136, 0.2409], ["H", "4e", 0.2525, 0.7367, 0.6562], ["H", "4e", 0.2509, 0.1233, 0.5432], ["O", "4e", 0.2793, 0.6504, 0.9244], ["O", "4e", 0.3329, 0.2097, 0.573], ["N", "4e", 0.1186, 0.0551, 0.5221], ["Br", "4e", 0.4342, 0.5284, 0.3239]], "relaxed_in": "r²SCAN+rVV10", "starting_structure": "a measured one from the Crystallography Open Database"}, "values": {"mean_charges_e": {"C": 0.3, "H": 0.21, "O": -1.19, "N": -1.29, "Br": -0.04}, "charges_of_unlike_sites_e": {"C1": -0.04, "C2": 0.55, "C3": -0.03, "C4": 0.55, "C5": -0.02, "C6": -0.01, "C7": 1.04, "C8": 0.71, "C9": -0.06, "H1": 0.08, "H2": 0.12, "H3": 0.08, "H4": 0.1, "H5": 0.65, "O1": -1.16, "O2": -1.22}, "mean_basin_volumes_Å3": {"C": 9.5, "H": 5.6, "O": 17.9, "N": 12.7, "Br": 37.1}}, "ground_state": {"method": "r²SCAN+rVV10", "program": "our DFT code", "energy_above_hull_meV_per_atom": 322, "magnetic_order": "none"}, "notes_on_the_results": {"notes": ["The remaining notes are on the crystal's structure and ground state.", "Its volume ends 6% smaller than in the measured structure from which it began. The calculation leaves out thermal and zero-point expansion.", "In our tests on crystals of molecules, so narrow a gap in r²SCAN+rVV10 was typically 25 to 40% narrower than HSE06's, which may itself be too narrow."]}, "run_times": {"this_property": ["Our DFT code, r²SCAN+rVV10 single point with Bader charges (72 atoms, 48 k-points): 58 s on 16 vCPUs (Intel Xeon)."]}}